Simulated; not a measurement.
{"formula": "SrRhCuAs2", "space_group": "I-4m2", "property": "relaxed structure and formation energy", "method": {"name": "r²SCAN", "program": "dft", "known_error": "On compounds other than oxides and halides in our tests, it missed measured formation enthalpies by 0.06 eV per atom and volumes by 1.6% on average. Its competing phases and elements may have used any of our builds. Put on one zero, their energies agreed within 0.13 meV per atom in nine of ten, but about one magnetic run in fifty ended in another state."}, "notes": ["A learned potential took the relaxation's first steps, and DFT finished it. No distortion of lower symmetry was looked for, except any that an order of spins or orbitals brings, so the crystal may be unstable against one.", "The hull is built from a list of measured and predicted phases of these elements, in the same method. Most of those were relaxed by a learned potential and then loosely by DFT, which in a few left the potential's cell as it was.", "In our tests the cohesive energies of 22 transition metals missed by 0.4 eV per atom on average, and a compound carries its elements' errors in proportion.", "The states at the Fermi level are averaged over about 0.1 eV.", "The formation energy is relative to fcc Sr (ferromagnetic in r²SCAN, unlike the real metal; the moments lower that metal by about 8 meV per Sr atom), fcc Rh, fcc Cu and black As (not its usual form).", "Our list of phases has no other structure of this formula, so none was compared."], "structure": {"cell": {"a": 4.181, "c": 11.149}, "sites": [["Sr", "2a", 0, 0, 0], ["Rh", "2c", 0, 0.5, 0.25], ["Cu", "2d", 0, 0.5, 0.75], ["As", "4e", 0, 0, 0.3645]], "relaxed_in": "r²SCAN", "before_relaxation": {"source": "a calculated one from the Alexandria database", "space_group": "I-4m2", "cell": {"a": 4.265, "c": 10.751}, "sites": [["Sr", "2a", 0, 0, 0], ["Rh", "2c", 0, 0.5, 0.25], ["Cu", "2d", 0, 0.5, 0.75], ["As", "4e", 0, 0, 0.3695]]}}, "values": {"formation_energy_eV_per_atom": -0.694, "energy_above_hull_meV_per_atom": 94, "cohesive_energy_eV_per_atom": 4.07, "band_gap_eV": 0.0, "states_at_fermi_level_per_eV_per_atom": 0.61, "unenhanced_sommerfeld_coefficient_mJ_per_K2_per_mol_of_atoms": 1.44, "density_g_per_cm3": 6.88, "volume_Å3_per_atom": 19.49, "magnetic_order": "none", "dimensions_of_bonding": 3, "is_polar": false, "nearest_neighbours_Å": {"Cu–As": 2.45, "Rh–As": 2.45, "Sr–As": 3.32}, "neighbours": {"Sr": "8 As at 3.32 Å [distorted SrAs₈ cube]", "Rh": "4 As at 2.45 Å and 4 Cu at 2.96 Å [RhAs₄ tetrahedron, angles 106 to 117°]", "Cu": "4 As at 2.45 Å and 4 Rh at 2.96 Å [CuAs₄ tetrahedron, angles 106 to 117°]", "As": "2 Rh at 2.45 Å, 2 Cu at 2.45 Å and 4 Sr at 3.32 Å"}, "shortest_distances_of_other_pairs_Å": {"Sr–Rh": 3.48, "Sr–Cu": 3.48}, "lowest_mixture_of_other_formulas": [{"formula": "SrCuAs", "space_group": "P6_3/mmc", "share_of_atoms": 0.5, "formation_energy_eV_per_atom": -0.944, "structure_is_from": "the Materials Project"}, {"formula": "SrRh4As3", "space_group": "P4/mmm", "share_of_atoms": 0.267, "formation_energy_eV_per_atom": -0.758, "structure_is_from": "Alexandria"}, {"formula": "RhAs2", "space_group": "P2_1/c", "share_of_atoms": 0.2, "formation_energy_eV_per_atom": -0.568, "structure_is_from": "the Materials Project"}, {"formula": "Cu", "share_of_atoms": 0.033}], "energy_above_that_mixture_meV_per_atom": 94}, "notes_on_the_results": {"notes": ["Through its 8 As, Sr shares faces with 4 Sr, edges with 4 Sr, 4 Rh and 4 Cu, and corners with 8 Rh and 8 Cu. Through its 4 As, Rh shares edges with 4 Sr and 4 Cu, and corners with 8 Sr and 4 Rh (Rh–As–Rh 117°). Through its 4 As, Cu shares edges with 4 Sr and 4 Rh, and corners with 8 Sr and 4 Cu (Cu–As–Cu 117°).", "No lower state came from starting with parallel or opposed spins."]}, "run_times": {"relaxation_and_ground_state": ["The learned potential PET-MAD, first guess at the structure, which DFT may not use (5 atoms): 19 s on 4 vCPUs (AMD EPYC).", "r²SCAN single point, 10 runs: from 8 s (5 atoms, 400 k-points, light settings) to 34 s (10 atoms, 200 k-points, spin-polarised, light settings) on 4 vCPUs (AMD EPYC), summing to 2.2 min.", "r²SCAN single point (10 atoms, 288 k-points, spin-polarised, light settings): 19 s on 16 vCPUs (AMD EPYC).", "r²SCAN relaxation, 2 runs (5 atoms, 5 steps): 16 s (400 k-points) and 32 s (864 k-points) on 4 vCPUs (AMD EPYC).", "r²SCAN single point with band energies (5 atoms, 512 k-points, bands at 187 k-points): 21 s on 4 vCPUs (AMD EPYC).", "Together these used 20 vCPU-minutes."]}}